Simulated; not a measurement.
{"formula": "Ba2CuMgFe2F14", "space_group": "C2/c", "property": "magnetic ground state among collinear orders", "method": {"name": "r²SCAN+U (U = 2.5 eV on Fe)", "program": "dft", "known_error": "On oxides and halides with a U in our tests, it told rightly whether a magnet has a net moment or is an antiferromagnet in 158 of 184, missed measured ordered moments by 0.3 μB on average, and gave an order to 10 of 11 that really have none. Its competing phases and elements may have used any of our builds. Put on one zero, their energies agreed within 0.13 meV per atom in nine of ten, but about one magnetic run in fifty ended in another state."}, "notes": ["The moments are spins alone, and a site's is that within a sphere whose radius is about 0.4 of its atom's shortest bond.", "A label such as F1 counts that element's sites, in the structure's order."], "caution": "Some of these results are doubtful; see the notes after them.", "structure": {"cell": {"a": 13.946, "b": 5.197, "c": 14.492, "beta": 91.5}, "sites": [["Ba", "8f", 0.1862, 0.4267, 0.121], ["Cu", "4a", 0, 0, 0], ["Mg", "4e", 0, 0.9419, 0.25], ["Fe", "8f", 0.1173, 0.4821, 0.3728], ["F", "8f", 0.0058, 0.3839, 0.6634], ["F", "8f", 0.0488, 0.0669, 0.1213], ["F", "8f", 0.0768, 0.3069, 0.4845], ["F", "8f", 0.1078, 0.1913, 0.2888], ["F", "8f", 0.1374, 0.2167, 0.9534], ["F", "8f", 0.1682, 0.3041, 0.7749], ["F", "8f", 0.2473, 0.4011, 0.4072]], "relaxed_in": "r²SCAN+U (U = 2.5 eV on Fe)", "starting_structure": "a calculated one from the Materials Project"}, "values": {"magnetic_order": "ferrimagnetic", "kind_of_order_is_decided_in_this_method": false, "net_moment_μB_per_formula_unit": 9.0, "magnetisation_T": 0.4, "site_moments_μB": {"Cu": -0.76, "Fe": 4.06, "F1": 0.09, "F2": -0.05, "F3": 0.03, "F4": 0.09, "F5": 0.08, "F6": 0.09, "F7": 0.1}, "list_of_orders": [{"order": "spins opposed in all of the Cu–Fe pairs at 3.53 Å, none of the Fe–Fe pairs at 4.77 Å and none of the Cu–Fe pairs at 5.61 Å", "energy_meV_per_magnetic_atom": -12.3}, {"order": "the ground state's order (spins opposed in all of the Cu–Fe pairs at 3.53 Å, none of the Fe–Fe pairs at 4.77 Å and all of the Cu–Fe pairs at 5.61 Å)", "energy_meV_per_magnetic_atom": -12.0}, {"order": "spins opposed in all of the Cu–Fe pairs at 3.53 Å, all of the Fe–Fe pairs at 4.77 Å and none of the Cu–Fe pairs at 5.61 Å", "energy_meV_per_magnetic_atom": -11.6}, {"order": "parallel spins", "energy_meV_per_magnetic_atom": 0}]}, "ground_state": {"method": "r²SCAN+U", "program": "dft", "energy_above_hull_meV_per_atom": 23}, "notes_on_the_results": {"notes": ["By their coarse meshes of k-points, the list's energies can be several meV off.", "The magnetic order is undecided, since the lowest states are too close to rank with confidence. One of them has opposed spins and no net moment, and the values are for another. Spins are opposed in all of the Cu–Fe pairs at 3.54 Å and in all at 3.67 Å.", "No state is clearly lower than this one, of those found from 20 collinear starts. The list's distances and energies, per Cu or Fe atom, are from rougher runs with fewer k-points, on the structure relaxed from parallel spins. With the two compared states relaxed and with the full k-points, this state lies 12.6 meV per Cu or Fe atom below parallel spins. The list leaves out further states, from −11.4 up.", "The crystal has moments on Cu, which has no U, and in our tests on such compounds the gap in r²SCAN+U was typically a third of HSE06's."]}}